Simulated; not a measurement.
{"formula": "PbSO4", "space_group": "Pnma", "property": "relaxed structure and ground state", "method": {"name": "PBE0", "program": "dft", "in_general": "The crystal is relaxed with density functional theory in a plane-wave PAW code, using PBE0, a hybrid functional with a quarter of exact exchange, with spin. DFT starts from a learned potential's guess (PET-MAD or PET-OMat) where that lies near the starting structure, and from the starting structure too where the guess goes far. A few collinear magnetic orders are tried wherever a moment survives, and the relaxation keeps the starting symmetry unless such an order lowers it. All this is at 0 K, for perfectly ordered crystals, without zero-point energy, spin–orbit coupling, a Hubbard U or long-range dispersion forces. Here r²SCAN relaxes each crystal first and searches its magnetic orders. PBE0 then relaxes it again on a coarser k-mesh, and its energy is corrected to the usual mesh by the change that r²SCAN shows between the two. In HSE06, where we tested it, that leaves an error of about 2 meV per atom in an insulator, and up to 20 in a metal. Where both functionals give a crystal no moments and a gap of over 0.15 eV, and r²SCAN shows that the coarser mesh displaces its structure, that is corrected in the same way.", "caveats": ["Spin–orbit coupling, which is left out, may narrow this gap. In our tests on 186 insulators with lead, pooled over methods from PBE and r²SCAN to hybrids and G₀W₀, it took 0.3 eV off the gap in the median, and up to 1.4."]}, "structure": {"cell": {"a": 8.53, "b": 5.482, "c": 7.062}, "sites": [["Pb", "4c", 0.2025, 0.25, 0.1757], ["S", "4c", 0.0656, 0.25, 0.6786], ["O", "4c", 0.1926, 0.25, 0.5366], ["O", "4c", 0.4101, 0.25, 0.9071], ["O", "8d", 0.0835, 0.0295, 0.7993]], "relaxed_in": "PBE0", "starting_structure": "a measured one from the Crystallography Open Database", "before_relaxation": {"space_group": "Pnma", "cell": {"a": 8.48, "b": 5.398, "c": 6.958}, "sites": [["Pb", "4c", 0.1878, 0.25, 0.1672], ["S", "4c", 0.0638, 0.25, 0.6837], ["O", "4c", 0.1928, 0.25, 0.5474], ["O", "4c", 0.4079, 0.25, 0.9047], ["O", "8d", 0.0809, 0.0253, 0.809]]}}, "values": {"volume_Å3_per_atom": 13.76, "density_g_per_cm3": 6.1, "formation_energy_eV_per_atom": -1.493, "band_gap_eV": 6.32, "least_direct_gap_eV": 6.6, "magnetic_order": "none"}, "measured": ["Measured at an unlisted temperature: a = 8.480 Å, b = 5.398 Å and c = 6.958 Å (Antao, American Mineralogist, 2012; COD 9015524). The relaxed volume is 3.7% larger. In the measured cell, the relaxed fractional coordinates put every atom within 0.14 Å of its measured place."], "notes_on_the_results": {"notes": ["Relaxed PbSO₄: space group Pnma, 24 atoms in the primitive cell, 13.76 Å³ per atom, 6.10 g/cm³", "Neighbours: Pb has 6 O at 2.54 to 2.89 Å [4 more O at 3.05 to 3.09 Å]. S has 4 O (1 at 1.46, 1 at 1.48 and 2 at 1.49 Å). O1 has 1 S at 1.48 Å and 1 Pb at 2.55 Å (S–O–Pb 135°). O2 has 1 S at 1.46 Å and 1 Pb at 2.59 Å (S–O–Pb 158°). O3 has 1 S at 1.49 Å and 2 Pb at 2.54 and 2.89 Å.", "Formation energy: −1.493 eV per atom, from fcc Pb (space group Fm-3m), orthorhombic S₈ (space group Fddd) and O₂ molecules.", "Magnetism: no moments.", "r²SCAN had relaxed the crystal to 13.33 Å³ per atom.", "Band gap (PBE0): 6.32 eV, indirect, from a point near k = (0, 0.25, 0) to the zone-boundary point k = (0, 0.5, 0.5). The least direct gap is 6.60 eV, at the zone-boundary point k = (0, 0.5, 0.5). Spin–orbit coupling, which is left out, may narrow this gap. In our tests on 186 insulators with lead, pooled over methods from PBE and r²SCAN to hybrids and G₀W₀, it took 0.3 eV off the gap in the median, and up to 1.4. On this structure r²SCAN's gap is 4.67 eV, and its least direct gap is 4.88 eV. Here k is in the reciprocal axes of the conventional cell."]}, "run_times": {"this_calculation": ["r²SCAN single point, 2 runs (24 atoms): 16 s (12 k-points) and 35 s (36 k-points, spin-polarised) on 4 vCPUs.", "r²SCAN single point (24 atoms, 120 k-points): 6 s on 16 vCPUs (AMD EPYC).", "r²SCAN relaxation, 2 runs (24 atoms): 10 s (120 k-points, 2 steps) and 30 s (36 k-points, 10 steps) on 16 vCPUs (AMD EPYC).", "PBE0 relaxation (24 atoms, 12 k-points, 10 steps): 11 min on 16 vCPUs (Intel Xeon).", "r²SCAN single point with band energies, 2 runs (24 atoms, 36 k-points): 5 s (bands at 24 k-points) and 15 s (bands at 57 k-points) on 16 vCPUs (AMD EPYC).", "PBE0 single point with band energies (24 atoms, 24 k-points, bands at 3 k-points): 51 s on 16 vCPUs (AMD EPYC).", "Together these used 3.5 vCPU-hours."]}}